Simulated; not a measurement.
{"formula": "Hf2FeAs2", "space_group": "P6_3/mmc", "property": "relaxed structure and formation energy", "method": {"name": "r²SCAN", "program": "dft", "known_error": "On magnetic metals in our tests, it missed measured formation enthalpies by 0.08 eV per atom and volumes by 2% on average. Its competing phases and elements may have used any of our builds. Put on one zero, their energies agreed within 0.13 meV per atom in nine of ten, but about one magnetic run in fifty ended in another state."}, "notes": ["A learned potential took the relaxation's first steps, and DFT finished it. No distortion of lower symmetry was looked for, except any that an order of spins or orbitals brings, so the crystal may be unstable against one.", "The values with spin–orbit coupling rest on a further run, with no atom moved and the spins started along c. All the others leave it out.", "The hull is built from a list of measured and predicted phases of these elements, in the same method. Most of those were relaxed by a learned potential and then loosely by DFT, which in a few left the potential's cell as it was.", "In our tests the cohesive energies of 22 transition metals missed by 0.4 eV per atom on average, and a compound carries its elements' errors in proportion.", "The states at the Fermi level are averaged over about 0.1 eV.", "A label such as As1 counts that element's sites, in the structure's order.", "Our list of phases has no other structure of this formula, so none was compared.", "r²SCAN puts the magnetic metals Cr, Fe and Co too low in energy beside many of their compounds, so one that has been made can seem unstable, most of all where that element is among its competing phases. In our tests, the formation energies of CoSb, Co₂P, Zr₂Co, HfCo₂, FeGe, FeSi and Cr₃Si lay about 0.1 to 0.2 eV per atom above measured ones, but those of Pt's alloys with Cr or Fe (CrPt₃, FePt, FePt₃ and Fe₃Pt) lay about as far below.", "A non-collinear magnetic order, of which none was calculated, may be lower.", "r²SCAN can give a metal moments that are too large, or that the real one lacks, and can choose the wrong order."], "caution": "Some of these results are doubtful; see the notes after them.", "structure": {"cell": {"a": 4.043, "c": 12.076}, "sites": [["Hf", "4f", "1/3", "2/3", 0.6175], ["Fe", "2b", 0, 0, 0.25], ["As", "2a", 0, 0, 0], ["As", "2c", "1/3", "2/3", 0.25]], "relaxed_in": "r²SCAN", "before_relaxation": {"source": "a calculated one from the Alexandria database", "space_group": "P6_3/mmc", "cell": {"a": 4.079, "c": 11.78}, "sites": [["Hf", "4f", "1/3", "2/3", 0.6163], ["Fe", "2b", 0, 0, 0.25], ["As", "2a", 0, 0, 0], ["As", "2c", "1/3", "2/3", 0.25]]}}, "values": {"formation_energy_eV_per_atom": -0.746, "energy_above_hull_meV_per_atom": 174, "cohesive_energy_eV_per_atom": 5.37, "band_gap_eV": 0.0, "states_at_fermi_level_per_eV_per_atom": 0.49, "unenhanced_sommerfeld_coefficient_mJ_per_K2_per_mol_of_atoms": 1.16, "density_g_per_cm3": 10.93, "volume_Å3_per_atom": 17.09, "magnetic_order": "antiferromagnetic", "kind_of_order_is_decided_in_this_method": true, "net_moment_μB_per_formula_unit": 0.0, "formation_energy_with_spin_orbit_eV_per_atom": -0.745, "band_gap_with_spin_orbit_eV": 0.0, "states_at_fermi_level_with_spin_orbit_per_eV_per_atom": 0.49, "dimensions_of_bonding": 3, "is_polar": false, "nearest_neighbours_Å": {"Fe–As": 2.33, "Hf–As": 2.73}, "neighbours": {"Hf": "6 As (3 at 2.73 and 3 at 2.83 Å), 3 Fe at 2.83 Å and 4 Hf (1 at 3.20 and 3 at 3.67 Å) [HfAs₆ octahedron, angles 87 to 95°]", "Fe": "5 As (3 at 2.33 and 2 at 3.02 Å) and 6 Hf at 2.83 Å", "As1": "6 Hf at 2.73 Å and 2 Fe at 3.02 Å", "As2": "3 Fe at 2.33 Å and 6 Hf at 2.83 Å"}, "lowest_mixture_of_other_formulas": [{"formula": "HfAs", "space_group": "P6_3/mmc", "share_of_atoms": 0.8, "formation_energy_eV_per_atom": -1.151, "structure_is_from": "the Materials Project"}, {"formula": "Fe", "share_of_atoms": 0.2}], "energy_above_that_mixture_meV_per_atom": 174}, "notes_on_the_results": {"notes": ["Through its 6 As, Hf shares faces with 1 Hf and 3 Fe, edges with 9 Hf, and corners with 9 Hf (Hf–As–Hf 131 to 180°) and 6 Fe. Through its 5 As, Fe shares faces with 6 Hf, and corners with 12 Hf and 8 Fe (Fe–As–Fe 120 to 180°).", "The formation energy is relative to hcp Hf, ferromagnetic bcc Fe and black As (not its usual form).", "In its magnetic order, a distortion strains the crystal by up to 0.2% and shifts atoms by up to 0.02 Å, which is averaged out in the structure that is given."]}, "run_times": {"relaxation_and_ground_state": ["The learned potential PET-OMat, first guess at the structure, which DFT may not use (10 atoms): 8 s on 4 vCPUs (Intel Xeon).", "r²SCAN single point, 9 runs (10 atoms): from 18 s (72 k-points, spin-polarised) to 48 s (400 k-points, spin-polarised, light settings) on 4 vCPUs (Intel Xeon), summing to 4.2 min.", "r²SCAN single point, 12 runs (spin-polarised): from 10 s (20 atoms, 200 k-points, light settings) to 2.5 min (40 atoms, 144 k-points, light settings) on 16 vCPUs, summing to 11 min.", "r²SCAN relaxation, 4 runs (spin-polarised): from 13 s (10 atoms, 243 k-points, 5 steps) to 58 s (20 atoms, 112 k-points, 5 steps) on 16 vCPUs, summing to 2.4 min.", "r²SCAN single point with band energies (40 atoms, 144 k-points, bands at 66 k-points, spin-polarised): 4.5 min on 16 vCPUs (Intel Xeon).", "r²SCAN single point with density of states (40 atoms, 32 k-points, 256-point k-mesh for the density of states, spin-polarised): 3.3 min on 16 vCPUs (Intel Xeon).", "r²SCAN+SOC single point with density of states (40 atoms, 32 k-points, 256-point k-mesh for the density of states): 5.1 min on 16 vCPUs (AMD EPYC).", "Together these used 7.4 vCPU-hours."]}}